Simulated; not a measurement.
{"formula": "YNiGa", "space_group": "P6_3/mmc", "property": "relaxed structure and formation energy", "method": {"name": "r²SCAN", "program": "dft", "known_error": "On alloys and other crystals with few anions or none in our tests, it missed measured formation enthalpies by 0.05 eV per atom and volumes by 1.5% on average. Its competing phases and elements may have used any of our builds. Put on one zero, their energies agreed within 0.13 meV per atom in nine of ten, but about one magnetic run in fifty ended in another state."}, "notes": ["A learned potential took the relaxation's first steps, and DFT finished it. No distortion of lower symmetry was looked for, except any that an order of spins or orbitals brings, so the crystal may be unstable against one.", "The hull is built from a list of measured and predicted phases of these elements, in the same method. Most of those were relaxed by a learned potential and then loosely by DFT, which in a few left the potential's cell as it was.", "In our tests the cohesive energies of 22 transition metals missed by 0.4 eV per atom on average, and a compound carries its elements' errors in proportion.", "The states at the Fermi level are averaged over about 0.1 eV.", "The formation energy is relative to hcp Y (ferromagnetic in r²SCAN, unlike the real metal; the moments lower that metal by about 40 meV per Y atom), ferromagnetic fcc Ni and α-Ga."], "structure": {"cell": {"a": 4.226, "c": 7.165}, "sites": [["Y", "2a", 0, 0, 0], ["Ni", "2c", "1/3", "2/3", 0.25], ["Ga", "2d", "1/3", "2/3", 0.75]], "relaxed_in": "r²SCAN", "before_relaxation": {"source": "a calculated one from the Alexandria database", "space_group": "P6_3/mmc", "cell": {"a": 4.283, "c": 7.072}, "sites": [["Y", "2a", 0, 0, 0], ["Ni", "2c", "1/3", "2/3", 0.25], ["Ga", "2d", "1/3", "2/3", 0.75]]}}, "values": {"formation_energy_eV_per_atom": -0.621, "energy_above_hull_meV_per_atom": 37, "cohesive_energy_eV_per_atom": 4.49, "band_gap_eV": 0.0, "states_at_fermi_level_per_eV_per_atom": 0.76, "unenhanced_sommerfeld_coefficient_mJ_per_K2_per_mol_of_atoms": 1.8, "density_g_per_cm3": 6.51, "volume_Å3_per_atom": 18.47, "magnetic_order": "none", "dimensions_of_bonding": 3, "is_polar": false, "nearest_neighbours_Å": {"Ni–Ga": 2.44, "Y–Ni": 3.03}, "neighbours": {"Y": "6 Ni at 3.03 Å, 6 Ga at 3.03 Å and 2 Y at 3.58 Å", "Ni": "3 Ga at 2.44 Å and 6 Y at 3.03 Å", "Ga": "3 Ni at 2.44 Å and 6 Y at 3.03 Å"}, "lowest_mixture_of_other_formulas": [{"formula": "Y3Ni6Ga2", "space_group": "Im-3m", "share_of_atoms": 0.524, "formation_energy_eV_per_atom": -0.524, "structure_is_from": "the Materials Project"}, {"formula": "Y2NiGa3", "space_group": "P6_3/mmc", "share_of_atoms": 0.286, "formation_energy_eV_per_atom": -0.737, "structure_is_by_analogy": true}, {"formula": "YGa", "space_group": "Cmcm", "share_of_atoms": 0.191, "formation_energy_eV_per_atom": -0.764, "structure_is_from": "the Materials Project"}], "energy_above_that_mixture_meV_per_atom": 10}, "notes_on_the_results": {"notes": ["The crystal lies 37 meV per atom above another structure of this formula, one from the Materials Project in space group Pnma. That structure has a formation energy of −0.658 eV per atom and 17.8 Å³ per atom, and is listed with 12 atoms in its primitive cell. On its own mesh of k-points, that structure's gap is zero in r²SCAN. The Materials Project or the COD lists a sample in that space group.", "No lower state came from starting with parallel or opposed spins."]}, "run_times": {"relaxation_and_ground_state": ["The learned potential PET-OMat, first guess at the structure, which DFT may not use (6 atoms): 7 s on 4 vCPUs (Intel Xeon).", "r²SCAN single point, 10 runs: from 6 s (6 atoms, 405 k-points, light settings) to 27 s (12 atoms, 243 k-points, spin-polarised, light settings) on 4 vCPUs (Intel Xeon), summing to 2.0 min.", "r²SCAN single point, 2 runs (12 atoms, 250 k-points, spin-polarised, light settings): 16 to 24 s each on 16 vCPUs (Intel Xeon).", "r²SCAN relaxation (6 atoms, 486 k-points, 6 steps): 16 s on 4 vCPUs (Intel Xeon).", "r²SCAN relaxation (6 atoms, 1,008 k-points, 5 steps): 9 s on 16 vCPUs (Intel Xeon).", "r²SCAN single point with band energies (6 atoms, 486 k-points, bands at 168 k-points): 17 s on 4 vCPUs (Intel Xeon).", "Together these used 24 vCPU-minutes."]}}